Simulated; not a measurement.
{"formula": "SeS2", "space_group": "P1", "property": "orbital make-up of the electronic states", "method": {"name": "r²SCAN+rVV10, with Löwdin's projections of the states", "program": "our DFT code", "known_error": "In our tests on 61 crystals, our DFT code and VASP agreed within 0.05 eV on a centre and 1 point on a share nine times in ten, but another choice of orbitals often changes a share by 10 to 60% of itself, and typically moves a centre by 0.1 eV, or by 0.3 for an early metal's d and 0.7 for a metal's p."}, "notes": ["Our DFT code projects the states on free atoms' orbitals, made orthogonal by Löwdin's method, and our own script averages over energy, so counts and shares are approximate.", "A shell's centre is the mean energy of the middle 80% of its filled states, over all its element's atoms, and its marks are the means around their 10% and 90% points. Its count includes its share of the bonds, so a formally empty shell has one too.", "Energies are from the valence-band top, and states are counted down to −17 eV. A shell may have gaps between its marks, so its centre is a mean and needn't be a level. Weight in a distant band can pull a mark far out, and the centre too.", "The shares of the highest filled and the lowest empty state are means over any states that are degenerate with them. Those within 0.3 eV can differ, since a flatter band nearby can outweigh that state.", "The rest of the states lies in shells that aren't named, such as most elements' outer s, or in no orbital, as between the atoms.", "These states are calculated without spin–orbit coupling, which would split Se 4p.", "The remaining notes are on the crystal's structure and ground state.", "The gap in r²SCAN+rVV10 is typically 20 to 30% too narrow, by our tests."], "structure": {"cell": {"a": 4.532, "b": 6.285, "c": 6.257, "alpha": 78.89, "beta": 88.56, "gamma": 69.65}, "sites": [["Se", "1a", 0, 0, 0], ["Se", "1a", 0.0176, 0.0066, 0.3744], ["S", "1a", 0.1636, 0.3077, 0.3815], ["S", "1a", 0.5703, 0.2996, 0.8747], ["S", "1a", 0.7155, 0.5695, 0.7451], ["S", "1a", 0.752, 0.5701, 0.4123]], "relaxed_in": "r²SCAN+rVV10", "starting_structure": "a calculated one from the Alexandria database"}, "values": {"filled_shells": {"Se 4p": {"electrons_per_atom": 4.0, "centre_eV": -2.9, "lower_mark_eV": -7.8, "upper_mark_eV": -0.5}, "S 3p": {"electrons_per_atom": 4.1, "centre_eV": -3.54, "lower_mark_eV": -9.1, "upper_mark_eV": -0.7}}, "shares_within_0.3_eV_of_the_valence_band_top_percent": {"S 3p": 55, "Se 4p": 40, "the rest": 5}, "shares_within_0.3_eV_of_the_conduction_band_bottom_percent": {"Se 4p": 59, "S 3p": 25, "the rest": 17}, "shares_of_the_highest_filled_state_percent": {"S 3p": 50, "Se 4p": 45, "the rest": 5}, "shares_of_the_lowest_empty_state_percent": {"Se 4p": 56, "S 3p": 26, "the rest": 18}}, "ground_state": {"method": "r²SCAN+rVV10", "program": "our DFT code", "energy_above_hull_meV_per_atom": 45, "magnetic_order": "none"}, "run_times": {"this_property": ["Our DFT code, r²SCAN+rVV10 single point with density of states (6 atoms, 120 k-points, 1,170-point k-mesh for the density of states): 29 s on 16 vCPUs (AMD EPYC)."]}}